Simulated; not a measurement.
{"formula": "InGaSe2", "space_group": "I4/mcm", "property": "pair of antisites", "of": {"defect": "Ga and In on each other's sites", "charge": 0}, "method": {"name": "r²SCAN+rVV10 supercell, relaxed in a fixed cell", "program": "dft", "known_error": "It wasn't checked against measurement; in our tests larger cells changed it by up to 0.52 eV, and may change it by more where the two atoms aren't neighbours or leave their sites."}, "notes": ["The remaining notes are on the crystal's structure and ground state.", "A real form can lie above another if it is made at high pressure or temperature. DFT can also misrank two forms, as r²SCAN puts rutile above anatase, and hcp Co above bcc."], "caution": "The crystal's structure or ground state is in some doubt; see the notes after the results.", "values": {"energy_to_exchange_two_nearby_atoms_eV": null}, "structure": {"cell": {"a": 8.016, "c": 6.296}, "sites": [["In", "4a", 0, 0, 0.25], ["Ga", "4b", 0, 0.5, 0.25], ["Se", "8h", 0.1632, 0.6632, 0]], "relaxed_in": "r²SCAN+rVV10", "starting_structure": "a calculated one from the Materials Project"}, "ground_state": {"method": "r²SCAN+rVV10", "program": "dft", "energy_above_hull_meV_per_atom": 86, "magnetic_order": "none"}, "notes_on_the_results": {"notes": ["Its energy isn't settled. Of the 24 atoms over 5.1 Å away, it moves 6 by more than the 0.5 Å that is allowed. The largest such move is In's 1.64 Å, so the supercell may be too small for it, or the crystal unstable. The crystal itself has a lower form, into which the defect lets it relax. With both atoms back on their own sites, the supercell of 48 atoms relaxes to 35 meV per atom under the crystal, or 1.68 eV in all. There In has moved furthest, by 1.62 Å, and to within 0.1 Å the space group is I4/mcm. In a supercell of 48 atoms that repeats every 11.0 Å, the calculation gave 0.72 eV for the exchange of Ga–In (4.01 Å). The swap is set against the supercell relaxed without it, which lies 1.68 eV under the undistorted crystal. A lone swap's energy in this crystal may be very different, so nothing here counts as a value. A learned potential (PET-OMat) finds the crystal itself ready to distort, as DFT does, so DFT started from the undistorted crystal. Other minima weren't looked for, and one may be lower.", "The remaining notes are on the crystal's structure and ground state.", "Another structure of this formula, one from the Materials Project in space group I4/mcm too but with its atoms arranged differently, lies 47 meV per atom below the crystal.", "The ground state's bands, in r²SCAN+rVV10, touch or overlap only slightly, and that functional can close a real gap."]}, "run_times": {"this_property": ["The learned potential PET-OMat, relaxations of a supercell with an antisite pair (48 atoms, 1 defect position): 50 s on 16 vCPUs (AMD EPYC).", "r²SCAN+rVV10 relaxation in a fixed cell, 2 runs (48 atoms, 16 k-points): 2.5 min (14 steps) and 2.7 min (13 steps) on 16 vCPUs (AMD EPYC).", "r²SCAN+rVV10 single point, 3 runs: from 39 s (8 atoms, 810 k-points) to 5.3 min (48 atoms, 135 k-points) on 16 vCPUs (AMD EPYC), summing to 10 min.", "r²SCAN+rVV10 single point (8 atoms, 96 k-points): 8 s on 4 vCPUs (AMD EPYC).", "Together these used 4.4 vCPU-hours.", "Its runs, timed or not, include those on the perfect crystal."]}}